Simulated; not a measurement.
{"formula": "NiSiAsP2", "space_group": "Cm", "property": "Bader charges", "method": {"name": "r²SCAN, with Bader's analysis of the density", "program": "our DFT code", "known_error": "In our tests on over 100 crystals, our DFT code's and VASP's mean charges of an element differed by 0.01 e in the median, and by about 0.3 e at most, in perchlorates, where our DFT code's match a calculation with all the electrons."}, "notes": ["Sites are numbered by element in the order of the structure's list, and are given only where an element's atoms differ by 0.05 e or more.", "A Bader charge is not an oxidation state: in a salt it's usually smaller, and in an alloy it also counts how the atoms share the space.", "Our own script averages the atoms' charges, and gives any maximum of the density on a bond between two like atoms of a non-metal or metalloid to those atoms.", "Electrons between the atoms, as in an electride, count as an atom's unless the density has a maximum there."], "values": {"mean_charges_e": {"Ni": 0.04, "Si": 1.28, "As": -0.26, "P": -0.53}, "charges_of_unlike_sites_e": {"P1": -0.16, "P2": -0.9}, "mean_basin_volumes_Å3": {"Ni": 11.7, "Si": 11.9, "As": 20.0, "P": 18.9}}, "structure": {"cell": {"a": 10.028, "b": 3.595, "c": 4.828, "beta": 110.58}, "sites": [["Ni", "2a", 0, 0, 0], ["Si", "2a", 0.2181, 0, 0.3515], ["As", "2a", 0.4381, 0, 0.2663], ["P", "2a", 0.5679, 0, 0.7799], ["P", "2a", 0.7692, 0, 0.6754]], "relaxed_in": "r²SCAN", "starting_structure": "a calculated one from the Alexandria database"}, "ground_state": {"method": "r²SCAN", "program": "our DFT code", "energy_above_hull_meV_per_atom": 80, "magnetic_order": "none"}, "run_times": {"this_property": ["Our DFT code, r²SCAN single point with Bader charges (5 atoms, 1,176 k-points): 49 s on 4 vCPUs (Intel Xeon)."]}}